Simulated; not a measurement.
{"formula": "Ba3Ag3Sn8", "space_group": "C2/m", "property": "plasma frequency and Fermi velocity", "method": {"name": "r²SCAN", "program": "The DFT code and BoltzTraP2 26.3.1", "known_error": "In our tests on 28 metals, its plasma frequencies missed the measured ones by 13% in the median and were mostly too high, most of all in the magnets Fe and FeSn, at 1.7 and 2.6 times the measured."}, "notes": ["BoltzTraP2 interpolated the bands from 2984 irreducible k-points. The sums over the Fermi surface are at 300 K, without spin–orbit coupling. The plasma frequency is Drude's, unscreened. All electrons are taken to have one mean free path λ, which isn't calculated. Correlations that make electrons heavier are left out."], "structure": {"cell": {"a": 18.099, "b": 5.066, "c": 10.755, "beta": 125.4}, "sites": [["Ba", "2a", 0, 0, 0], ["Ba", "4i", 0.3075, 0, 0.3122], ["Ag", "2c", 0, 0, 0.5], ["Ag", "4i", 0.3372, 0, 0.694], ["Sn", "4i", 0.1446, 0, 0.4207], ["Sn", "4i", 0.1508, 0, 0.8733], ["Sn", "4i", 0.348, 0, 0.9696], ["Sn", "4i", 0.4961, 0, 0.6953]], "relaxed_in": "r²SCAN", "starting_structure": "a calculated one from the Alexandria database"}, "values": {"plasma_frequency_eV": 3.26, "rms_fermi_velocity_1e5_m_per_s": 6.18, "resistivity_times_mean_free_path_1e-16_ohm_m2": 31.6, "lowest_plasma_frequency_eV": 1.7, "highest_plasma_frequency_eV": 4.02, "resistivity_times_mean_free_path_along_best_axis_1e-16_ohm_m2": 22.7, "resistivity_times_mean_free_path_along_worst_axis_1e-16_ohm_m2": 81.7}, "ground_state": {"method": "r²SCAN", "program": "dft", "energy_above_hull_meV_per_atom": 88, "magnetic_order": "none"}, "notes_on_the_results": {"notes": ["The plasma frequency is 4.02 eV at 10° from the normal to the bc plane, 3.57 along b and 1.70 at 10° from c, with a root mean square of 3.26. On their own k-mesh, these sums have 0.30 states per eV and atom at the Fermi level.", "The resistivity times λ is 22.7 × 10⁻¹⁶ Ω m² at 9° from the normal to the bc plane, 25.9 along b and 81.7 at 9° from c, with a harmonic mean of 31.6."]}, "run_times": {"this_property": ["r²SCAN single point with band energies, 11 runs (14 atoms, 135 k-points): from 26 s (bands at 64 k-points) to 3.5 min (bands at 995 k-points) on 16 vCPUs (Intel Xeon), summing to 17 min.", "BoltzTraP2, band interpolation and Boltzmann transport, 5 runs (14 atoms, 6 bands): from 3 s (64 irreducible k-points) to 53 s (2,984 irreducible k-points) on 4 vCPUs (AMD EPYC), summing to 76 s.", "Together these used 4.7 vCPU-hours."]}}